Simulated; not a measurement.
{"formula": "Sr2Bi2O2Se3", "space_group": "C2/m", "property": "point defect", "of": {"defect": "O vacancy"}, "method": {"name": "HSE06 supercell at one k-point, with the atoms held where r²SCAN left them after a search in PBEsol, and corrected for its size", "program": "VASP 6.6.1, with our DFT code for the band gap and the permittivities, and pydefect 0.10.1 for the correction", "known_error": "Seven anion vacancies' levels were 0.5 eV from measured ones on average."}, "notes": ["Charges from +2 to 0 were calculated, in a supercell of 54 atoms whose images lie 10.2 Å apart. There, at one mean-value k-point, away from Γ, VASP relaxed six defect structures with PBEsol, and then, with r²SCAN, the best at each charge that the defect held. A relaxation stops, often at its first step in the second functional, once it is predicted to gain under 4 meV more in the first or 8 meV in the second, and that gain is counted. One that runs out of steps may have up to 50 meV left. The size correction (after Kumagai and Oba) uses a static permittivity of 12 to 83 by axis.", "The remaining notes are on the crystal's structure and ground state.", "Without spin–orbit coupling, the gap in r²SCAN of a compound of Pb, Bi or Po can be far wider than the real one, as it is in PbTe and Bi₂Te₃.", "With spin–orbit coupling a gap in r²SCAN is usually too narrow, so it needn't be nearer the real one than the gap without."], "caution": "Some of these results are doubtful; see the notes after them.", "values": {"host_band_gap_eV": 1.69, "stable_charges": [2, 0], "further_charges_may_be_stable": true, "transition_levels": [{"charges": "+2/0", "above_valence_band_eV": 0.81, "below_conduction_band_eV": 0.88}]}, "structure": {"cell": {"a": 13.566, "b": 4.101, "c": 9.581, "beta": 123.17}, "sites": [["Sr", "4i", 0.1069, 0, 0.3977], ["Bi", "4i", 0.3086, 0, 0.8624], ["O", "4i", 0.3126, 0, 0.6479], ["Se", "2a", 0, 0, 0], ["Se", "4i", 0.3714, 0, 0.2858]], "relaxed_in": "r²SCAN", "starting_structure": "a measured one from the Crystallography Open Database"}, "ground_state": {"method": "r²SCAN", "program": "our DFT code", "energy_above_hull_meV_per_atom": 0, "magnetic_order": "none"}, "notes_on_the_results": {"notes": ["VASP then ran HSE06 on three of the defect's structures and on the perfect cell, with the atoms held. Those are the states that were stable in r²SCAN or might become so, and the hybrid hasn't tested any other charge. The valence-band top is the perfect cell's highest level, moved by r²SCAN's step from its k-point to the true top, and the gap of 1.7 eV is HSE06's by our DFT code. These values leave out spin–orbit coupling, which narrows the ground state's gap by 0.45 eV.", "As the Fermi level rises through the gap, the defect's charge goes from +2 to 0. (+2/0) lies 0.81 eV above the valence-band top and 0.88 eV below the conduction-band bottom. It takes more than one electron at once (negative U), and there the charge +1 lies 0.13 eV higher. No negative state was found to be stable in the gap.", "Counting from the valence-band top, the study from r²SCAN's energies, in the same gap, has (+2/0) at 0.74 eV.", "At a charge of +2, its nearest Bi (at first 2.08 Å away) moves about 0.5 Å outwards, and its 3 nearest Sr (at first 2.48 Å away) move about 0.25 Å outwards. At a charge of 0, its nearest Bi (at first 2.08 Å away) moves about 0.2 Å inwards, and its 3 nearest Sr (at first 2.48 Å away) move about 0.15 Å outwards.", "No run was made at a negative charge, since the search stops where PBEsol shows no level of the defect's own for more electrons, so such a state isn't ruled out.", "The remaining notes are on the crystal's structure and ground state.", "The crystal's relaxation began in space group P2_1/c with 18 atoms in the primitive cell, and ended within 0.03 Å of the higher symmetry of space group C2/m."]}, "run_times": {"this_property": ["Our DFT code, r²SCAN single point (9 atoms, 48 k-points): 8 s on 4 vCPUs (AMD EPYC).", "Our DFT code, HSE06 single point with band energies (9 atoms, 81 k-points, bands at 5 k-points): 2.6 min on 16 vCPUs (AMD EPYC).", "Our DFT code, r²SCAN single point with band energies (9 atoms, 108 k-points, bands at 4 k-points): 24 s on 4 vCPUs (AMD EPYC).", "Our DFT code, r²SCAN DFPT Γ-point phonons, permittivity and Born charges with their ground state (9 atoms, 81 k-points, 375-point k-mesh for the density and further k-points of its own for the field's response): 1.9 min on 16 vCPUs (AMD EPYC).", "pydefect, finite-size charge corrections, 8 runs: 2 to 4 s each on 4 vCPUs (AMD EPYC), summing to 23 s.", "Its runs, timed or not, include those on the perfect crystal, and the semilocal search for the defect's structures."]}}